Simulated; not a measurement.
{"subject": "Si₃Ge with Sb on 2.08% of the Si sites (7.5×10²⁰ cm⁻³)", "series": ["Dopants on 2.08% of the Si sites of Si₃Ge (7.5×10²⁰ cm⁻³)", "Sb on Si in Si₃Ge"], "host": {"name": "Si₃Ge", "space_group": "P-4m2", "conventional_vectors_ang": {"a": [0.0, -3.886, 0.0], "b": [3.886, 0.0, 0.0], "c": [0.0, 0.0, 5.493]}, "about": "Its lattice was relaxed beforehand in our DFT code, with r²SCAN. It's an ordered model of an alloy whose real crystals are usually disordered.", "conduction_edge_at": "M", "valence_edge_at": "Γ"}, "cell": {"about": "One neutral dopant in a periodic cell with the undoped lattice, so the dopants form an ordered array, all of them substitutional, with no pairs, clusters or compensating defects. It doesn't show whether so much can be dissolved, or how much of it would be active in a real sample. In particular, one neutral dopant can't form a negative DX centre by taking another's electron.", "formula": "Ge16Si47Sb", "nearest_dopants_apart_ang": 11.0, "vectors_ang": [[0.0, 0.0, -10.985], [7.771, 7.771, 5.493], [7.771, -7.771, -5.493]]}, "structure": {"method": "r²SCAN in VASP 6.6.1 (our patched build), on a k-mesh of 3×3×3, through Γ, with our own optimiser. PBEsol first relaxed 12 starts with no symmetry in a cell of 64 atoms: the dopant on each of the 2 distinct sites, and on the best one or two, with its neighbours moved out or in, with a bond broken in either of two ways, and shaken. r²SCAN then relaxed the lowest few there, each with the symmetry that it nearly had, and the best once more with no symmetry and a bond stretched. A form with less symmetry is taken only if it's lower by about 0.03 eV. In r²SCAN, a dopant whose valence differs from the replaced atom's began with a moment, and unless one is given lost it, or was lower without it. A hybrid's own relaxation, which wasn't run, might trap a carrier that this leaves free.", "site": "Si 2g, beside 2 Si and 2 Ge", "point_group": "mm2", "keeps_the_site's_symmetry": true, "dopant's_move_ang": 0.01, "bonds_ang": ["Si 2.567", "Si 2.567", "Ge 2.608", "Ge 2.608"], "the_replaced_atom's_bonds_ang": ["Si 2.362", "Si 2.362", "Ge 2.396", "Ge 2.396"], "atoms_near_the_dopant_ang": ["Sb 0.000 0.000 0.000", "Si 2.106 0.000 1.468", "Si -2.106 0.000 1.468", "Ge 0.000 -2.119 -1.521", "Ge 0.000 2.119 -1.521", "Si 1.957 -1.971 2.730", "Si -1.957 -1.971 2.730", "Si -1.957 1.971 2.730", "Si 1.957 1.971 2.730", "Si 0.000 3.928 0.029", "Si 0.000 -3.928 0.029", "Si 3.930 0.000 -0.003", "Si -3.930 0.000 -0.003", "Si 1.979 -1.954 -2.838", "Si -1.979 -1.954 -2.838", "Si -1.979 1.954 -2.838", "Si 1.979 1.954 -2.838"], "other_forms": [{"energy_over_it_eV": 0.09, "site": "Si 1c, beside 4 Si", "point_group": "-42m", "keeps_the_site's_symmetry": true, "dopant's_move_ang": 0.0, "bonds_ang": ["Si 2.567", "Si 2.567", "Si 2.567", "Si 2.567"]}], "notes": ["Another site or form lies close, and the other methods might prefer it."]}, "lattice_strain": {"method": "r²SCAN in VASP 6.6.1 (our patched build): the doped cell's stress, less the undoped cell's and corrected for the plane waves' cutoff and the forces left on its atoms, over the host's stiffness. This is the strain that would free the cell, to first order, averaged over the dopant's orientations. It includes the free carriers' own effect. The bands below are at the undoped lattice, and the gap's further change is the undoped host's under this strain, in r²SCAN.", "known_error": "Against measured lattices, for 17 dopants in Si, Ge, diamond, GaAs, GaSb and two oxides, the median error in the strain over the dopants' density was 0.25 Å³, or 9%, with every sign right, which passed our check. In those oxides, Nb's in SrTiO₃ was 1% too large, and Sn's in In₂O₃ 37% too small. It has no layered host. ", "mean_linear_strain_percent": 0.255, "by_axis_percent": {"across c": 0.219, "along c": 0.327}, "linear_strain_over_the_dopants'_density_ang3": 3.38, "gap's_further_change_eV": 0.009}, "bands": {"method": "Each method is a self-consistent run in VASP 6.6.1 (our patched build) on the structure above, with a Gaussian smearing of 0.08 eV and no spin–orbit coupling. Our own script unfolds its orbitals by projecting them on the host's Bloch states. A doped cell's band edge is where most of the weight of the host's edge state has gone, so the dopant's own states may lie in the gap beyond it. Where the dopant splits degenerate states, an edge or valley is the mean of those that fold onto one k-point of the cell. Changes are from the same cell with no dopant, and an edge's own shift is against the mean potential at the cores of the host's atoms beyond the dopant's neighbours. A share on an atom is that of the weight within all the atoms' spheres. Carriers count as free where over half of their orbital (or 35%, if that gives a whole number of them) lies on the host's few states nearest the edge, or nearly all on its nearest dozen, and the edge itself holds some. Two filled orbitals that share one such state evenly count as one. The plane waves reach 330 eV, with the PAW files Ge_GW, Sb_GW and Si_GW. The undoped host's Fermi surface for that many carriers comes from fine k-meshes of its primitive cell, in the same method, at 0 K, and gives the rigid bands' values. The unfolded band's shift and slope at 2 pairs of k-points then give the values with the dopant, and those with the same carriers in a uniform background in its place. Those points lie away from the array's Bragg planes, on HSE06's surface for the nearest of 0.5, 1, 2 or 3 carriers in the cell. An ordered array also slows an orbital just by mixing in the host's states that it folds nearby, as a random alloy wouldn't. So the slope is divided by that which the same mixture of up to 14 of the nearest would have in the rigid bands. The Fermi level and the edges keep the array's repulsion between those states, except among nearly level ones, whose mean is taken. The optical mass is ne²/ε₀ωp², with ωp unscreened, so a measured plasma edge lies lower by about √ε∞. It has no enhancement by phonons. None of these functionals has the carriers' dynamical screening, which narrows a real doped crystal's gap, and only the hybrid has part of their exchange. The array folds host states near the conduction edge onto each other, and the dopant's self-consistent potential mixes them. The scattering potential is the root-mean-square matrix element between those that first become nearly level, about 0.21 eV from the edge and 0.57 Å⁻¹ apart, times the cell's volume. Where a second band is nearly level at the same wavevector, the mean includes the element with it too, which may be zero by symmetry. In the Born approximation the rate of scattering between them goes as its square. It isn't a mobility, and says nothing of scattering between other states. It's left out where the dopant mixes them strongly with further levels.", "known_error": "The masses missed our check against measured plasma energies: for 10 pairs of host and dopant, HSE06's median error was 32%, and the meta-GGAs' 19 to 34%. In HSE06, Mo in In₂O₃ got no mass, and counts as a miss. P in Ge was within 1%, Sn in In₂O₃ about 10% too light, C in GaAs 45% too heavy, and Nb in SrTiO₃ 65% too light. Two labs' masses for Al in ZnO themselves differ by a factor of 1.8. The rise of the absorption edge, or of the Fermi level over the valence edge, missed our check: for 10 donors in oxides and GaN, HSE06's was always above the measured one, by a median of 0.24 eV, or 82%, and the meta-GGAs' by 0.23 to 0.29 eV. It had the right order in 39 of the 41 pairs of one lab's samples that differ by over 0.05 eV. The gap's narrowing by carriers missed our check: for Si in β-Ga₂O₃ and Zn in GaAs, HSE06 gave only about 12% of that inferred from measurements, and the meta-GGAs about 5%. In our tests on F in ZnO and Al in Si, a cutoff of 620 eV with finer grids moved the meta-GGAs' change of gap, Fermi level and mass by at most 1%. For Al in 54 atoms of Si, a finer k-mesh moved HSE06's by 3%, 1% and under 1%. The array's shape matters. For 147 dopants in two shapes of cell, scaled to one concentration, r²SCAN's change of gap differed by a median of 0.012 eV (28% of it), and for one in ten by over 0.04 eV, or more than its own size. Between two shapes of cell, for 120 donors and acceptors in r²SCAN, the dopant's effect on the Fermi level differed by a median of 0.006 eV (2% of its depth), and for one in ten by over 0.04 eV (9%). Its effect on the mass differed by under 4% of the mass for nine in ten. ", "HSE06, a screened hybrid": {"k_mesh": "2×2×2, shifted off Γ", "spin": "It was run without spin.", "outcome": "Each dopant gives 1 free electron to the host's conduction band, or 7.5×10²⁰ cm⁻³.", "undoped_gap_eV": 0.908, "gap_change_eV": -0.046, "conduction_edge": {"shift_eV": -0.086, "weight_kept_percent": 99, "on_the_dopant_percent": 3.5}, "valence_edge": {"shift_eV": -0.04, "weight_kept_percent": 99, "on_the_dopant_percent": 2.9}, "next_valleys": [{"band": "conduction", "at": "0.33 of the way from Γ to Z", "from_the_edge_when_undoped_eV": 0.179, "change_eV": -0.002}], "free_electrons": {"with_the_dopant": {"fermi_level_above_the_conduction_edge_eV": 0.402, "fermi_level_above_the_valence_edge_eV": 1.263, "optical_mass_in_electron_masses": 0.428, "unscreened_plasma_energy_eV": 1.56}, "undoped_in_a_uniform_background": {"gap_change_eV": -0.038, "fermi_level_above_the_conduction_edge_eV": 0.409, "optical_mass_in_electron_masses": 0.426, "unscreened_plasma_energy_eV": 1.56}, "undoped_with_rigid_bands": {"fermi_level_above_the_conduction_edge_eV": 0.404, "optical_mass_in_electron_masses": 0.431, "optical_mass_by_axis": {"across c": 0.441, "along c": 0.413}, "unscreened_plasma_energy_eV": 1.55, "states_at_the_fermi_level_per_eV_cm3": 4.1e+21}}, "band_at_the_fermi_surface": {"slope_over_the_undoped_band's": 1.01, "at_each_pair_of_k_points": [1.0, 1.01], "with_only_the_seven_nearest_put_down_to_the_array": 1.0, "with_the_array's_own_slowing": 1.0, "weight_kept_percent": 98, "on_the_dopant_percent": 4.9, "mostly_in_its_shell": "s", "on_the_replaced_atom_when_undoped_percent": 1.5}, "scattering_potential_for_electrons_eV_ang3": 5.0}, "r²SCAN, a meta-GGA": {"k_mesh": "6×6×6, shifted off Γ", "spin": "It was run without spin.", "outcome": "Each dopant gives 1 free electron to the host's conduction band, or 7.5×10²⁰ cm⁻³.", "undoped_gap_eV": 0.553, "gap_change_eV": -0.009, "conduction_edge": {"shift_eV": -0.052, "weight_kept_percent": 99, "on_the_dopant_percent": 3.4}, "valence_edge": {"shift_eV": -0.043, "weight_kept_percent": 99, "on_the_dopant_percent": 2.8}, "next_valleys": [{"band": "conduction", "at": "0.33 of the way from Γ to Z", "from_the_edge_when_undoped_eV": 0.189, "change_eV": -0.009}], "free_electrons": {"with_the_dopant": {"fermi_level_above_the_conduction_edge_eV": 0.392, "fermi_level_above_the_valence_edge_eV": 0.936, "optical_mass_in_electron_masses": 0.444, "unscreened_plasma_energy_eV": 1.53}, "undoped_in_a_uniform_background": {"gap_change_eV": -0.001, "fermi_level_above_the_conduction_edge_eV": 0.397, "optical_mass_in_electron_masses": 0.442, "unscreened_plasma_energy_eV": 1.53}, "undoped_with_rigid_bands": {"fermi_level_above_the_conduction_edge_eV": 0.403, "optical_mass_in_electron_masses": 0.442, "optical_mass_by_axis": {"across c": 0.451, "along c": 0.425}, "unscreened_plasma_energy_eV": 1.53, "states_at_the_fermi_level_per_eV_cm3": 4.2e+21}, "rigid_bands'_change_with_spin_orbit_coupling": {"fermi_level's_depth_eV": 0.0, "optical_mass_percent": 0}}, "band_at_the_fermi_surface": {"slope_over_the_undoped_band's": 1.0, "at_each_pair_of_k_points": [0.99, 1.0], "with_only_the_seven_nearest_put_down_to_the_array": 0.99, "with_the_array's_own_slowing": 0.98, "weight_kept_percent": 98, "on_the_dopant_percent": 4.8, "mostly_in_its_shell": "s", "on_the_replaced_atom_when_undoped_percent": 1.5}, "scattering_potential_for_electrons_eV_ang3": 7.0}, "TASK, a meta-GGA made for band gaps": {"k_mesh": "6×6×6, shifted off Γ", "spin": "It was run without spin.", "outcome": "Each dopant gives 1 free electron to the host's conduction band, or 7.5×10²⁰ cm⁻³.", "undoped_gap_eV": 0.757, "gap_change_eV": -0.031, "conduction_edge": {"shift_eV": -0.076, "weight_kept_percent": 99, "on_the_dopant_percent": 3.3}, "valence_edge": {"shift_eV": -0.046, "weight_kept_percent": 99, "on_the_dopant_percent": 2.7}, "next_valleys": [{"band": "conduction", "at": "0.33 of the way from Γ to Z", "from_the_edge_when_undoped_eV": 0.254, "change_eV": 0.001}], "free_electrons": {"with_the_dopant": {"fermi_level_above_the_conduction_edge_eV": 0.455, "fermi_level_above_the_valence_edge_eV": 1.181, "optical_mass_in_electron_masses": 0.434, "unscreened_plasma_energy_eV": 1.55}, "undoped_in_a_uniform_background": {"gap_change_eV": -0.025, "fermi_level_above_the_conduction_edge_eV": 0.466, "optical_mass_in_electron_masses": 0.43, "unscreened_plasma_energy_eV": 1.55}, "undoped_with_rigid_bands": {"fermi_level_above_the_conduction_edge_eV": 0.456, "optical_mass_in_electron_masses": 0.431, "optical_mass_by_axis": {"across c": 0.447, "along c": 0.403}, "unscreened_plasma_energy_eV": 1.55, "states_at_the_fermi_level_per_eV_cm3": 4e+21}}, "band_at_the_fermi_surface": {"slope_over_the_undoped_band's": 1.0, "at_each_pair_of_k_points": [0.99, 1.0], "with_only_the_seven_nearest_put_down_to_the_array": 0.99, "with_the_array's_own_slowing": 0.98, "weight_kept_percent": 97, "on_the_dopant_percent": 5.0, "mostly_in_its_shell": "s", "on_the_replaced_atom_when_undoped_percent": 1.5}, "scattering_potential_for_electrons_eV_ang3": 13.0}, "LAK, a meta-GGA made for gaps and bonding": {"k_mesh": "6×6×6, shifted off Γ", "spin": "It was run without spin.", "outcome": "Each dopant gives 1 free electron to the host's conduction band, or 7.5×10²⁰ cm⁻³.", "undoped_gap_eV": 0.929, "gap_change_eV": -0.015, "conduction_edge": {"shift_eV": -0.055, "weight_kept_percent": 99, "on_the_dopant_percent": 3.9}, "valence_edge": {"shift_eV": -0.04, "weight_kept_percent": 99, "on_the_dopant_percent": 2.8}, "next_valleys": [{"band": "conduction", "at": "0.33 of the way from Γ to Z", "from_the_edge_when_undoped_eV": 0.156, "change_eV": -0.008}], "free_electrons": {"with_the_dopant": {"fermi_level_above_the_conduction_edge_eV": 0.355, "fermi_level_above_the_valence_edge_eV": 1.269, "optical_mass_in_electron_masses": 0.456, "unscreened_plasma_energy_eV": 1.51}, "undoped_in_a_uniform_background": {"gap_change_eV": 0.003, "fermi_level_above_the_conduction_edge_eV": 0.359, "optical_mass_in_electron_masses": 0.454, "unscreened_plasma_energy_eV": 1.51}, "undoped_with_rigid_bands": {"fermi_level_above_the_conduction_edge_eV": 0.365, "optical_mass_in_electron_masses": 0.454, "optical_mass_by_axis": {"across c": 0.462, "along c": 0.437}, "unscreened_plasma_energy_eV": 1.51, "states_at_the_fermi_level_per_eV_cm3": 4.4e+21}}, "band_at_the_fermi_surface": {"slope_over_the_undoped_band's": 0.99, "at_each_pair_of_k_points": [0.99, 1.0], "with_only_the_seven_nearest_put_down_to_the_array": 0.99, "with_the_array's_own_slowing": 0.98, "weight_kept_percent": 98, "on_the_dopant_percent": 5.1, "mostly_in_its_shell": "s", "on_the_replaced_atom_when_undoped_percent": 1.5}, "scattering_potential_for_electrons_eV_ang3": 6.0}, "agreement": "The methods agree on the number of free carriers. At the undoped lattice the gap narrows in HSE06, TASK and LAK, and changes by no more than 0.01 eV in r²SCAN. Against the rigid bands', the optical mass changes by no more than 8% in HSE06, r²SCAN, TASK and LAK."}, "run_times": ["PBEsol relaxation of a doped cell in VASP, 12 runs (64 atoms): 243 to 478 s each on 8 vCPUs (AMD EPYC, Intel Xeon).", "r²SCAN relaxation of a doped cell in VASP, 2 runs (64 atoms): 422 to 953 s each on 32 vCPUs (AMD EPYC, Intel Xeon).", "r²SCAN relaxation of a doped cell in VASP (64 atoms): 821 s on 16 vCPUs (Intel Xeon).", "r²SCAN bands of the doped cell in VASP (64 atoms): 989 s on 32 vCPUs (AMD EPYC).", "r²SCAN stress of the doped cell in VASP (64 atoms): 1,590 s on 32 vCPUs (AMD EPYC).", "r²SCAN stress of the undoped cell in VASP (64 atoms): 1,461 s on 32 vCPUs (AMD EPYC).", "r²SCAN bands of the undoped cell in VASP (64 atoms): 530 s on 32 vCPUs (Intel Xeon).", "r²SCAN bands of the undoped cell with carriers in a uniform background in VASP (64 atoms): 568 s on 32 vCPUs (AMD EPYC).", "TASK bands of the doped cell in VASP (64 atoms): 917 s on 32 vCPUs (Intel Xeon).", "TASK bands of the undoped cell in VASP (64 atoms): 717 s on 32 vCPUs (Intel Xeon).", "TASK bands of the undoped cell with carriers in a uniform background in VASP (64 atoms): 790 s on 32 vCPUs (Intel Xeon).", "LAK bands of the doped cell in VASP (64 atoms): 911 s on 32 vCPUs (AMD EPYC).", "LAK bands of the undoped cell in VASP (64 atoms): 839 s on 32 vCPUs (Intel Xeon).", "LAK bands of the undoped cell with carriers in a uniform background in VASP (64 atoms): 668 s on 32 vCPUs (Intel Xeon).", "HSE06 bands of the doped cell in VASP (64 atoms): 2,399 s on 32 vCPUs (AMD EPYC).", "HSE06 bands of the undoped cell in VASP (64 atoms): 1,950 s on 32 vCPUs (AMD EPYC).", "HSE06 bands of the undoped cell with carriers in a uniform background in VASP (64 atoms): 1,661 s on 32 vCPUs (Intel Xeon)."]}